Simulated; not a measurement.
{"series": "on β-Si₃N₄(0001) with 6.0 NH₂ and 6.0 NH per nm²: first SiH₂(NEt₂)₂ binds at N–H and loses NEt₂ as HNEt₂; and in this step the radical R takes a hydrogen from the grafted group's NEt₂", "what_changes": "the radical R", "about": "These values are gathered from the members' own records, and the series may have further members that aren't given here. A pair of members is compared in the methods that have both. The methods disagree on it if two put it in opposite orders, each by more than any stated margin, and it's otherwise too close to tell if one is within that margin. Signs are counted likewise. A percentage is null where the mean size is within the margin. Agreement between methods doesn't show that they're right.", "quantities": [{"quantity": "the barrier from the lowest earlier minimum on the surface to the saddle, in eV", "methods_and_checks": ["Plane-wave PAW DFT on slabs in VASP 6.6.1, with no zero-point terms. A learned potential proposed the structures, r²SCAN+rVV10 converged them, and any other method is a single point on those. This sort of step hasn't been checked against measurements. Where 17 of our saddles' energies from the gas were set against experiments, mostly for small molecules on silicon and metals, r²SCAN+rVV10 was off by 0.38 eV on average (70% of their mean size), and too low in 16. On the same structures the error was 0.30 eV (55%) in rev-vdW-DF2, 0.28 eV (51%) in RPBE. These checks, and any counts of repeated searches, are from calculations in our DFT code, another code. On our DFT code's structures for 81 cases, VASP's barriers and energies differed from that code's by a mean 0.016 eV in r²SCAN+rVV10 (1.4% of their mean size), by 0.009 eV or less in HSE06-D3(BJ) and RPBE (under 1%), and by 0.031 eV in rev-vdW-DF2 (3%). In the 38 quickest of 64 cases that were repeated whole, r²SCAN+rVV10's values differed by a median 0.013 eV (1%). But three of those searches ended with another path or site, and had values up to fourfold, or 1.5 eV, apart. RPBE has no dispersion term, so can put a state that dispersion binds, as it does a large adsorbed molecule, far too high. The methods' agreement is therefore also counted without it. A value “on a cluster” is a hybrid's on the slab, corrected to the named method on a cluster that is cut from it, and so isn't independent of that hybrid's."], "members": [{"member": "N", "note": "Its radical was aimed by rule, with no wider search.", "r²SCAN+rVV10": 0.38, "HSE06-D3(BJ)": 0.47, "rev-vdW-DF2": 0.27, "RPBE": 0.28}, {"member": "NH₂", "note": "Its radical was aimed by rule, with no wider search.", "r²SCAN+rVV10": 0.01, "CCSD(T) on a cluster": 0.2, "HSE06-D3(BJ)": 0.05, "rev-vdW-DF2": -0.05, "RPBE": 0.01, "ωB97M-V on a cluster": 0.17}], "agreement": {"margin": 0.03, "all methods but RPBE and CCSD(T) on a cluster and ωB97M-V on a cluster": {"on_each_member's_sign": {"agree": 1, "disagree": 1}, "on_each_pair's_order": {"agree": 1, "disagree": 0}}, "all methods": {"on_each_member's_sign": {"agree": 1, "disagree": 1}, "on_each_pair's_order": {"agree": 1, "disagree": 0}}, "HSE06-D3(BJ) against r²SCAN+rVV10": {"on_each_member's_sign": {"agree": 1, "disagree": 0, "too_close_to_tell": 1}, "on_each_pair's_order": {"agree": 1, "disagree": 0}, "mean_difference": 0.065, "mean_absolute_difference_as_percent_of_the_mean_size": 33.3, "mean_absolute_difference_in_changes_between_members_as_percent_of_their_mean_size": 13.5}, "rev-vdW-DF2 against r²SCAN+rVV10": {"on_each_member's_sign": {"agree": 1, "disagree": 0, "too_close_to_tell": 1}, "on_each_pair's_order": {"agree": 1, "disagree": 0}, "mean_difference": -0.085, "mean_absolute_difference_as_percent_of_the_mean_size": 43.6, "mean_absolute_difference_in_changes_between_members_as_percent_of_their_mean_size": 13.5}, "RPBE against r²SCAN+rVV10": {"on_each_member's_sign": {"agree": 1, "disagree": 0, "too_close_to_tell": 1}, "on_each_pair's_order": {"agree": 1, "disagree": 0}, "mean_difference": -0.05, "mean_absolute_difference_as_percent_of_the_mean_size": 25.6, "mean_absolute_difference_in_changes_between_members_as_percent_of_their_mean_size": 27.0}}}, {"quantity": "the largest rise on the whole way from the reactants to the products, any desorption included, in eV", "methods_and_checks": ["Plane-wave PAW DFT on slabs in VASP 6.6.1, with no zero-point terms. A learned potential proposed the structures, r²SCAN+rVV10 converged them, and any other method is a single point on those. This sort of step hasn't been checked against measurements. Where 17 of our saddles' energies from the gas were set against experiments, mostly for small molecules on silicon and metals, r²SCAN+rVV10 was off by 0.38 eV on average (70% of their mean size), and too low in 16. On the same structures the error was 0.30 eV (55%) in rev-vdW-DF2, 0.28 eV (51%) in RPBE. These checks, and any counts of repeated searches, are from calculations in our DFT code, another code. On our DFT code's structures for 81 cases, VASP's barriers and energies differed from that code's by a mean 0.016 eV in r²SCAN+rVV10 (1.4% of their mean size), by 0.009 eV or less in HSE06-D3(BJ) and RPBE (under 1%), and by 0.031 eV in rev-vdW-DF2 (3%). In the 38 quickest of 64 cases that were repeated whole, r²SCAN+rVV10's values differed by a median 0.013 eV (1%). But three of those searches ended with another path or site, and had values up to fourfold, or 1.5 eV, apart. RPBE has no dispersion term, so can put a state that dispersion binds, as it does a large adsorbed molecule, far too high. The methods' agreement is therefore also counted without it. A value “on a cluster” is a hybrid's on the slab, corrected to the named method on a cluster that is cut from it, and so isn't independent of that hybrid's."], "members": [{"member": "N", "note": "Its radical was aimed by rule, with no wider search.", "r²SCAN+rVV10": 0.38, "HSE06-D3(BJ)": 0.47, "rev-vdW-DF2": 0.34, "RPBE": 0.28}, {"member": "NH₂", "note": "Its radical was aimed by rule, with no wider search.", "r²SCAN+rVV10": 0.16, "CCSD(T) on a cluster": 0.23, "HSE06-D3(BJ)": 0.16, "rev-vdW-DF2": 0.16, "RPBE": 0.03, "ωB97M-V on a cluster": 0.17}], "agreement": {"margin": 0.03, "all methods but RPBE and CCSD(T) on a cluster and ωB97M-V on a cluster": {"on_each_member's_sign": {"agree": 2, "disagree": 0}, "on_each_pair's_order": {"agree": 1, "disagree": 0}}, "all methods": {"on_each_member's_sign": {"agree": 1, "disagree": 0, "too_close_to_tell": 1}, "on_each_pair's_order": {"agree": 1, "disagree": 0}}, "HSE06-D3(BJ) against r²SCAN+rVV10": {"on_each_member's_sign": {"agree": 2, "disagree": 0}, "on_each_pair's_order": {"agree": 1, "disagree": 0}, "mean_difference": 0.045, "mean_absolute_difference_as_percent_of_the_mean_size": 16.7, "mean_absolute_difference_in_changes_between_members_as_percent_of_their_mean_size": 40.9}, "rev-vdW-DF2 against r²SCAN+rVV10": {"on_each_member's_sign": {"agree": 2, "disagree": 0}, "on_each_pair's_order": {"agree": 1, "disagree": 0}, "mean_difference": -0.02, "mean_absolute_difference_as_percent_of_the_mean_size": 7.4, "mean_absolute_difference_in_changes_between_members_as_percent_of_their_mean_size": 18.2}, "RPBE against r²SCAN+rVV10": {"on_each_member's_sign": {"agree": 1, "disagree": 0, "too_close_to_tell": 1}, "on_each_pair's_order": {"agree": 1, "disagree": 0}, "mean_difference": -0.115, "mean_absolute_difference_as_percent_of_the_mean_size": 42.6, "mean_absolute_difference_in_changes_between_members_as_percent_of_their_mean_size": 13.6}}}, {"quantity": "the saddle's energy from the gas, in eV", "methods_and_checks": ["Plane-wave PAW DFT on slabs in VASP 6.6.1, with no zero-point terms. A learned potential proposed the structures, r²SCAN+rVV10 converged them, and any other method is a single point on those. This sort of step hasn't been checked against measurements. Where 17 of our saddles' energies from the gas were set against experiments, mostly for small molecules on silicon and metals, r²SCAN+rVV10 was off by 0.38 eV on average (70% of their mean size), and too low in 16. On the same structures the error was 0.30 eV (55%) in rev-vdW-DF2, 0.28 eV (51%) in RPBE. These checks, and any counts of repeated searches, are from calculations in our DFT code, another code. On our DFT code's structures for 81 cases, VASP's barriers and energies differed from that code's by a mean 0.016 eV in r²SCAN+rVV10 (1.4% of their mean size), by 0.009 eV or less in HSE06-D3(BJ) and RPBE (under 1%), and by 0.031 eV in rev-vdW-DF2 (3%). In the 38 quickest of 64 cases that were repeated whole, r²SCAN+rVV10's values differed by a median 0.013 eV (1%). But three of those searches ended with another path or site, and had values up to fourfold, or 1.5 eV, apart. RPBE has no dispersion term, so can put a state that dispersion binds, as it does a large adsorbed molecule, far too high. The methods' agreement is therefore also counted without it. A value “on a cluster” is a hybrid's on the slab, corrected to the named method on a cluster that is cut from it, and so isn't independent of that hybrid's."], "members": [{"member": "N", "note": "Its radical was aimed by rule, with no wider search.", "r²SCAN+rVV10": 0.36, "HSE06-D3(BJ)": 0.46, "rev-vdW-DF2": 0.21, "RPBE": 0.26}, {"member": "NH₂", "note": "Its radical was aimed by rule, with no wider search.", "r²SCAN+rVV10": -0.11, "CCSD(T) on a cluster": 0.23, "HSE06-D3(BJ)": -0.02, "rev-vdW-DF2": -0.28, "RPBE": -0.05, "ωB97M-V on a cluster": 0.17}], "agreement": {"margin": 0.03, "all methods but RPBE and CCSD(T) on a cluster and ωB97M-V on a cluster": {"on_each_member's_sign": {"agree": 1, "disagree": 0, "too_close_to_tell": 1}, "on_each_pair's_order": {"agree": 1, "disagree": 0}}, "all methods": {"on_each_member's_sign": {"agree": 1, "disagree": 1}, "on_each_pair's_order": {"agree": 1, "disagree": 0}}, "HSE06-D3(BJ) against r²SCAN+rVV10": {"on_each_member's_sign": {"agree": 1, "disagree": 0, "too_close_to_tell": 1}, "on_each_pair's_order": {"agree": 1, "disagree": 0}, "mean_difference": 0.095, "mean_absolute_difference_as_percent_of_the_mean_size": 40.4, "mean_absolute_difference_in_changes_between_members_as_percent_of_their_mean_size": 2.1}, "rev-vdW-DF2 against r²SCAN+rVV10": {"on_each_member's_sign": {"agree": 2, "disagree": 0}, "on_each_pair's_order": {"agree": 1, "disagree": 0}, "mean_difference": -0.16, "mean_absolute_difference_as_percent_of_the_mean_size": 68.1, "mean_absolute_difference_in_changes_between_members_as_percent_of_their_mean_size": 4.3}, "RPBE against r²SCAN+rVV10": {"on_each_member's_sign": {"agree": 2, "disagree": 0}, "on_each_pair's_order": {"agree": 1, "disagree": 0}, "mean_difference": -0.02, "mean_absolute_difference_as_percent_of_the_mean_size": 34.0, "mean_absolute_difference_in_changes_between_members_as_percent_of_their_mean_size": 34.0}}}, {"quantity": "the adsorption energy, in eV", "methods_and_checks": ["Plane-wave PAW DFT on slabs in VASP 6.6.1, with no zero-point terms. A learned potential proposed the structures, r²SCAN+rVV10 converged them, and any other method is a single point on those. This sort of step hasn't been checked against measurements. Where 17 of our saddles' energies from the gas were set against experiments, mostly for small molecules on silicon and metals, r²SCAN+rVV10 was off by 0.38 eV on average (70% of their mean size), and too low in 16. On the same structures the error was 0.30 eV (55%) in rev-vdW-DF2, 0.28 eV (51%) in RPBE. These checks, and any counts of repeated searches, are from calculations in our DFT code, another code. On our DFT code's structures for 81 cases, VASP's barriers and energies differed from that code's by a mean 0.016 eV in r²SCAN+rVV10 (1.4% of their mean size), by 0.009 eV or less in HSE06-D3(BJ) and RPBE (under 1%), and by 0.031 eV in rev-vdW-DF2 (3%). In the 38 quickest of 64 cases that were repeated whole, r²SCAN+rVV10's values differed by a median 0.013 eV (1%). But three of those searches ended with another path or site, and had values up to fourfold, or 1.5 eV, apart. RPBE has no dispersion term, so can put a state that dispersion binds, as it does a large adsorbed molecule, far too high. The methods' agreement is therefore also counted without it. A value “on a cluster” is a hybrid's on the slab, corrected to the named method on a cluster that is cut from it, and so isn't independent of that hybrid's."], "members": [{"member": "N", "note": "Its radical was aimed by rule, with no wider search.", "r²SCAN+rVV10": -0.02, "HSE06-D3(BJ)": -0.01, "rev-vdW-DF2": -0.06, "RPBE": -0.03}, {"member": "NH₂", "note": "Its radical was aimed by rule, with no wider search.", "r²SCAN+rVV10": -0.12, "CCSD(T) on a cluster": 0.03, "HSE06-D3(BJ)": -0.07, "rev-vdW-DF2": -0.23, "RPBE": -0.06, "ωB97M-V on a cluster": 0.0}], "agreement": {"margin": 0.03, "all methods but RPBE and CCSD(T) on a cluster and ωB97M-V on a cluster": {"on_each_member's_sign": {"agree": 1, "disagree": 0, "too_close_to_tell": 1}, "on_each_pair's_order": {"agree": 1, "disagree": 0}}, "all methods": {"on_each_member's_sign": {"agree": 0, "disagree": 0, "too_close_to_tell": 2}, "on_each_pair's_order": {"agree": 0, "disagree": 0, "too_close_to_tell": 1}}, "HSE06-D3(BJ) against r²SCAN+rVV10": {"on_each_member's_sign": {"agree": 1, "disagree": 0, "too_close_to_tell": 1}, "on_each_pair's_order": {"agree": 1, "disagree": 0}, "mean_difference": 0.03, "mean_absolute_difference_as_percent_of_the_mean_size": 42.9, "mean_absolute_difference_in_changes_between_members_as_percent_of_their_mean_size": 40.0}, "rev-vdW-DF2 against r²SCAN+rVV10": {"on_each_member's_sign": {"agree": 1, "disagree": 0, "too_close_to_tell": 1}, "on_each_pair's_order": {"agree": 1, "disagree": 0}, "mean_difference": -0.075, "mean_absolute_difference_as_percent_of_the_mean_size": 107.1, "mean_absolute_difference_in_changes_between_members_as_percent_of_their_mean_size": 70.0}, "RPBE against r²SCAN+rVV10": {"on_each_member's_sign": {"agree": 1, "disagree": 0, "too_close_to_tell": 1}, "on_each_pair's_order": {"agree": 0, "disagree": 0, "too_close_to_tell": 1}, "mean_difference": 0.025, "mean_absolute_difference_as_percent_of_the_mean_size": 50.0, "mean_absolute_difference_in_changes_between_members_as_percent_of_their_mean_size": 70.0}}}, {"quantity": "the reaction energy, in eV", "methods_and_checks": ["Plane-wave PAW DFT on slabs in VASP 6.6.1, with no zero-point terms. A learned potential proposed the structures, r²SCAN+rVV10 converged them, and any other method is a single point on those. This sort of step hasn't been checked against measurements. Where 17 of our saddles' energies from the gas were set against experiments, mostly for small molecules on silicon and metals, r²SCAN+rVV10 was off by 0.38 eV on average (70% of their mean size), and too low in 16. On the same structures the error was 0.30 eV (55%) in rev-vdW-DF2, 0.28 eV (51%) in RPBE. These checks, and any counts of repeated searches, are from calculations in our DFT code, another code. On our DFT code's structures for 81 cases, VASP's barriers and energies differed from that code's by a mean 0.016 eV in r²SCAN+rVV10 (1.4% of their mean size), by 0.009 eV or less in HSE06-D3(BJ) and RPBE (under 1%), and by 0.031 eV in rev-vdW-DF2 (3%). In the 38 quickest of 64 cases that were repeated whole, r²SCAN+rVV10's values differed by a median 0.013 eV (1%). But three of those searches ended with another path or site, and had values up to fourfold, or 1.5 eV, apart. RPBE has no dispersion term, so can put a state that dispersion binds, as it does a large adsorbed molecule, far too high. The methods' agreement is therefore also counted without it. A value “on a cluster” is a hybrid's on the slab, corrected to the named method on a cluster that is cut from it, and so isn't independent of that hybrid's."], "members": [{"member": "N", "note": "Its radical was aimed by rule, with no wider search.", "r²SCAN+rVV10": 0.35, "HSE06-D3(BJ)": 0.34, "rev-vdW-DF2": 0.28, "RPBE": 0.1}, {"member": "NH₂", "note": "Its radical was aimed by rule, with no wider search.", "r²SCAN+rVV10": -0.8, "CCSD(T) on a cluster": -0.69, "HSE06-D3(BJ)": -0.82, "rev-vdW-DF2": -0.9, "RPBE": -0.9, "ωB97M-V on a cluster": -0.77}], "agreement": {"margin": 0.03, "all methods but RPBE and CCSD(T) on a cluster and ωB97M-V on a cluster": {"on_each_member's_sign": {"agree": 2, "disagree": 0}, "on_each_pair's_order": {"agree": 1, "disagree": 0}}, "all methods": {"on_each_member's_sign": {"agree": 2, "disagree": 0}, "on_each_pair's_order": {"agree": 1, "disagree": 0}}, "HSE06-D3(BJ) against r²SCAN+rVV10": {"on_each_member's_sign": {"agree": 2, "disagree": 0}, "on_each_pair's_order": {"agree": 1, "disagree": 0}, "mean_difference": -0.015, "mean_absolute_difference_as_percent_of_the_mean_size": 2.6, "mean_absolute_difference_in_changes_between_members_as_percent_of_their_mean_size": 0.9}, "rev-vdW-DF2 against r²SCAN+rVV10": {"on_each_member's_sign": {"agree": 2, "disagree": 0}, "on_each_pair's_order": {"agree": 1, "disagree": 0}, "mean_difference": -0.085, "mean_absolute_difference_as_percent_of_the_mean_size": 14.8, "mean_absolute_difference_in_changes_between_members_as_percent_of_their_mean_size": 2.6}, "RPBE against r²SCAN+rVV10": {"on_each_member's_sign": {"agree": 2, "disagree": 0}, "on_each_pair's_order": {"agree": 1, "disagree": 0}, "mean_difference": -0.175, "mean_absolute_difference_as_percent_of_the_mean_size": 30.4, "mean_absolute_difference_in_changes_between_members_as_percent_of_their_mean_size": 13.0}}}]}